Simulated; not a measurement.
{"formula": "EuAl2Ge2", "space_group": "P-3m1", "property": "magnetic moments under pressure", "method": {"name": "r²SCAN, from cells of slightly less and more volume with the shape and atoms relaxed, at 0 K", "program": "dft", "known_error": "In our tests of r²SCAN on three strongly magnetic metals, the net moment's fall with pressure was within 12% of the measured one in two of them, but three times too small in YFe₂, and in 29 crystals whose d ln m/d ln V was 1 or more, another meta-GGA found no magnetic order in half, and typically differed by a factor of two in the rest."}, "notes": ["The remaining notes are on the crystal's structure and ground state.", "r²SCAN puts Eu's filled 4f levels too high, which narrows the gap of a compound of divalent Eu or closes it, and its volume can be 5% too small.", "r²SCAN can choose the wrong magnetic order in a metal."], "caution": "The crystal's structure or ground state is in some doubt; see the notes after the results.", "structure": {"cell": {"a": 4.217, "c": 7.186}, "sites": [["Eu", "1a", 0, 0, 0], ["Al", "2d", "1/3", "2/3", 0.3709], ["Ge", "2d", "1/3", "2/3", 0.7339]], "relaxed_in": "r²SCAN", "starting_structure": "a measured one from the Crystallography Open Database"}, "values": {"log_moment_slope_with_log_volume": 0.01, "hydrostatic_bulk_modulus_GPa": 62.6}, "ground_state": {"method": "r²SCAN", "program": "dft", "energy_above_hull_meV_per_atom": 0, "magnetic_order": "ferromagnetic", "kind_of_order_is_decided_in_this_method": false}, "notes_on_the_results": {"notes": ["With 2% less and more volume (steps of 0.02 in ln V), and the shape and atoms relaxed, in the same magnetic order, the pressure changes by +1.31 and −1.20 GPa, which is a bulk modulus of 62.6 GPa. Each 1% of volume changes a by 0.29% and c by 0.43%.", "The integral of the spin density's size, which is 1.44 μB per atom, changes by −0.03% when squeezed and by +0.03% when stretched, so d ln m/d ln V is 0.01. The net moment changes by −0.005 and +0.004 μB per formula unit.", "The remaining notes are on the crystal's structure and ground state.", "The magnetic order is undecided, since the lowest states are too close to rank with confidence."]}, "run_times": {"this_property": ["r²SCAN relaxation in a fixed cell, 5 runs (5 atoms, 972 k-points, spin-polarised): from 9 s (1 step) to 18 s (4 steps) on 16 vCPUs (AMD EPYC), summing to 72 s."]}}